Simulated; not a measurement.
{"formula": "Ba3SnP4", "space_group": "Pnma", "property": "relaxed structure and formation energy", "method": {"name": "r²SCAN+rVV10", "program": "dft"}, "notes": ["A learned potential took the relaxation's first steps, and DFT finished it. No distortion of lower symmetry was looked for, except any that an order of spins or orbitals brings, so the crystal may be unstable against one.", "The values with spin–orbit coupling rest on a further run, with no atom moved. All the others leave it out.", "The hull is built from a list of measured and predicted phases of these elements, in the same method. Most of those were relaxed by a learned potential and then loosely by DFT, which in a few left the potential's cell as it was.", "A label such as Ba1 counts that element's sites, in the structure's order.", "The formation energy is relative to bcc Ba, grey Sn and black P (measured enthalpies usually start from red P or else from white P, which lies higher).", "Our list of phases has no other structure of this formula, so none was compared."], "caution": "Some of these results are doubtful; see the notes after them.", "values": {"formation_energy_eV_per_atom": -1.024, "energy_above_hull_meV_per_atom": 37, "cohesive_energy_eV_per_atom": 4.07, "band_gap_eV": 0.76, "gap_is_direct": false, "least_direct_gap_eV": 0.88, "density_g_per_cm3": 4.63, "volume_Å3_per_atom": 29.36, "magnetic_order": "none", "formation_energy_with_spin_orbit_eV_per_atom": -1.024, "band_gap_with_spin_orbit_eV": 0.76, "least_direct_gap_with_spin_orbit_eV": 0.88, "dimensions_of_bonding": 3, "is_polar": false, "nearest_neighbours_Å": {"P–P": 2.23, "Sn–P": 2.46, "Ba–P": 3.13}, "neighbours": {"Ba1": "7 P at 3.13 to 3.41 Å", "Ba2": "7 P at 3.13 to 3.62 Å [1 more P at 4.32 Å]", "Sn": "4 P (1 at 2.46, 1 at 2.48 and 2 at 2.64 Å) [SnP₄, with angles of 98, 108, 112 and 125°]", "P1": "1 Sn at 2.48 Å and 6 Ba at 3.18 to 3.62 Å", "P2": "1 Sn at 2.46 Å and 5 Ba (3 at 3.13 and 2 at 3.17 Å)", "P3": "1 P at 2.23 Å, 1 Sn at 2.64 Å (P–P–Sn 123°) and 5 Ba at 3.30 to 3.49 Å"}, "shortest_distances_of_other_pairs_Å": {"Ba–Sn": 3.64, "Ba–Ba": 4.0}, "lowest_mixture_of_other_formulas": [{"formula": "Ba3Sn2P4", "space_group": "P2_1/c", "share_of_atoms": 0.562, "formation_energy_eV_per_atom": -0.964, "structure_is_from": "the Materials Project"}, {"formula": "Ba3P4", "space_group": "Fdd2", "share_of_atoms": 0.438, "formation_energy_eV_per_atom": -1.186, "structure_is_from": "the Materials Project"}], "energy_above_that_mixture_meV_per_atom": 37}, "structure": {"cell": {"a": 8.602, "b": 10.89, "c": 10.03}, "sites": [["Ba", "4c", 0.1631, 0.25, 0.093], ["Ba", "8d", 0.0496, 0.5495, 0.313], ["Sn", "4c", 0.2719, 0.25, 0.546], ["P", "4c", 0.0325, 0.25, 0.4077], ["P", "4c", 0.1928, 0.25, 0.7821], ["P", "8d", 0.1163, 0.5349, 0.9696]], "relaxed_in": "r²SCAN+rVV10", "before_relaxation": {"source": "a calculated one from the Alexandria database", "space_group": "Pnma", "cell": {"a": 8.729, "b": 10.972, "c": 10.169}, "sites": [["Ba", "4c", 0.1619, 0.25, 0.0891], ["Ba", "8d", 0.0519, 0.5501, 0.3108], ["Sn", "4c", 0.2687, 0.25, 0.5438], ["P", "4c", 0.0325, 0.25, 0.4042], ["P", "4c", 0.1913, 0.25, 0.7797], ["P", "8d", 0.1147, 0.5343, 0.9683]]}}, "notes_on_the_results": {"notes": ["Through its 7 P, Ba1 shares faces with 6 Ba, edges with 2 Ba and 1 Sn, and corners with 8 Ba and 5 Sn. Through its 7 P, Ba2 shares faces with 4 Ba, edges with 4 Ba and 3 Sn, and corners with 10 Ba and 1 Sn. Through its 4 P, Sn shares edges with 7 Ba, and corners with 7 Ba.", "No moments survive from a start with parallel spins.", "The band gap is indirect, from a point near k = (0.4, 0, 0) to a point near k = (0, 0, 0.39). The least direct gap lies at Γ. Here k is in the reciprocal axes of the conventional cell.", "At its size, the gap in r²SCAN+rVV10 is typically 20 to 40% too narrow, by our tests, and can be under half the real one."], "on_the_method": {"known_error": "On compounds with a large volume per atom in our tests, it missed measured formation enthalpies by 0.06 eV per atom and volumes by 1.7% on average. Its competing phases and elements may have used any of our builds. Put on one zero, their energies agreed within 0.13 meV per atom in nine of ten, but about one magnetic run in fifty ended in another state."}}, "run_times": {"relaxation_and_ground_state": ["The learned potential PET-MAD, first guess at the structure, which DFT may not use (32 atoms): 10 s on 4 vCPUs (AMD EPYC).", "r²SCAN+rVV10 single point, 3 runs (32 atoms): from 9 s (54 k-points) to 19 s (3×3×3 k-mesh, spin-polarised) on 16 vCPUs (AMD EPYC), summing to 38 s.", "r²SCAN+rVV10 relaxation (32 atoms, 24 k-points, 7 steps): 28 s on 16 vCPUs (AMD EPYC).", "r²SCAN+rVV10 single point with band energies, 3 runs (32 atoms, 36 k-points): from 11 s (bands at 6 k-points) to 34 s (bands at 56 k-points) on 16 vCPUs (AMD EPYC), summing to 75 s.", "r²SCAN+rVV10+SOC single point with band energies (32 atoms, 3×3×3 k-mesh, bands at 15 k-points): 51 s on 16 vCPUs (AMD EPYC).", "Together these used 52 vCPU-minutes."]}}